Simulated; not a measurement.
{"material": "Ag(111) on B-ended W₂B(001) (CuAl₂ structure)", "family": "metal films on borides", "design": {"metal": "Ag(111)", "substrate": "W2B(001):B"}, "interface": "Ag(111) on B-ended W₂B(001) (CuAl₂ structure)", "metal_structure": "fcc", "model": "A clean film on a clean face, at 0 K. It is strained to a common cell with at least six of its atoms to a layer, and never to a smaller one or a multiple of that, even where the two lattices match, so it usually meets the face at many different sites. The work of adhesion is the work to part them, or twice the metal's surface energy if that is less. The contact angle follows from it by the Young–Dupré equation.", "method": "r²SCAN+rVV10 with PAW at 450 eV, in the DFT code. The learned potential PET-MAD searched for the face's reconstruction and the film's placing, and DFT relaxed the lowest that it found, with the ceramic's lower half held and the film's outer layers rigid. There is no dipole correction. Each material's crystal and surface energy, and an insulator's band edges, were calculated once beforehand, and aren't among this design's timed runs.", "check_against_measurements": {"summary": "The work of adhesion was compared with published wetting, mostly read at second hand (Samsonov 1973, Passerone 2006 and 2007, and others). Nearly all is of liquid drops, whose works were divided by 0.78, the median ratio of the liquids' measured tensions to the calculated surface energies. On 18 pairs, changes were 1.21 J/m² off, against 1.36 for predicting none. All 18 were calculated to wet fully, though 13 were measured at over 90°, perhaps on oxidised faces. Each value is then twice the metal's surface energy, whatever the substrate. With one disputed pair, Cu on TiB₂, the method is no better than predicting no change. The height is unchecked. Those pairs are all on TiB₂, ZrB₂ and HfB₂, so the other borides are unchecked, as are films of Sb, Bi and compounds.", "properties": {"work of adhesion": {"bar": "missed, with an error in a change of 1.21 J/m² where at most 0.45 was allowed, and 55% of signs right where 80% were needed", "least_change_taken_as_resolved": "1.3 J/m²"}}}, "warnings": ["This face's ending names its highest atoms, or an ionic crystal's highest cation, which needn't make up its whole outer plane."], "work_of_adhesion_J_per_m2": 2.45, "work_to_part_J_per_m2": 2.45, "work_to_part_before_sides_relax_J_per_m2": 2.54, "work_to_part_by_PET_MAD_J_per_m2": 1.9, "contact_angle_degrees": 11, "metal_surface_energy_J_per_m2": 1.24, "ceramic_surface_energy_mean_of_both_faces_J_per_m2": 3.58, "first_layer_above_highest_ceramic_atom_angstrom": 1.81, "first_layer_to_nearest_ceramic_atom": {"Ag–W": {"least_angstrom": 2.9, "mean_angstrom": 2.97}, "Ag–B": {"least_angstrom": 2.15, "mean_angstrom": 2.44}}, "in_the_top_angstrom_of_a_cell_of_the_bare_face": "2 B and 4 W", "area_angstrom2": 92.4, "film_principal_strains": [0.0534, -0.0614], "angle_as_laid_between_film_shortest_in_plane_bond_and_face_shortest_repeat_degrees": 8.1, "k_mesh": [4, 2, 1], "crystals": ["W₂B is indexed in I4/mcm, with a = 5.551 Å, c = 4.748 Å, as DFT relaxed it. It started from the Crystallography Open Database's entry 1511333, which PET-MAD relaxed first."], "structure_relaxed_by_PET_MAD": {"cell_angstrom": [[5.551, 5.551, 0.0], [-5.551, 11.102, 0.0], [0.0, 0.0, 27.827]], "elements": ["W", "W", "W", "W", "W", "W", "W", "W", "W", "W", "W", "W", "B", "B", "B", "B", "B", "B", "W", "W", "W", "W", "W", "W", "W", "W", "W", "W", "W", "W", "B", "B", "B", "B", "B", "B", "W", "W", "W", "W", "W", "W", "W", "W", "W", "W", "W", "W", "B", "B", "B", "B", "B", "B", "W", "W", "W", "W", "W", "W", "W", "W", "W", "W", "W", "W", "B", "B", "B", "B", "B", "B", "Ag", "Ag", "Ag", "Ag", "Ag", "Ag", "Ag", "Ag", "Ag", "Ag", "Ag", "Ag", "Ag", "Ag", "Ag", "Ag", "Ag", "Ag", "Ag", "Ag", "Ag", "Ag", "Ag", "Ag", "Ag", "Ag", "Ag", "Ag", "Ag", "Ag", "Ag", "Ag", "Ag", "Ag", "Ag", "Ag", "Ag", "Ag", "Ag", "Ag", "Ag", "Ag", "Ag", "Ag", "Ag", "Ag", "Ag", "Ag", "Ag", "Ag", "Ag", "Ag"], "positions_angstrom": [[-1.029, 13.006, 5.502], [4.522, 7.456, 5.502], [-1.029, 7.456, 5.502], [1.036, 3.651, 5.5], [1.036, 9.202, 5.5], [-4.515, 9.202, 5.5], [-3.649, 12.139, 5.5], [1.902, 6.588, 5.5], [1.902, 12.139, 5.5], [3.643, 4.522, 5.502], [-1.908, 4.522, 5.502], [-1.908, 10.073, 5.502], [2.777, 2.777, 6.728], [2.777, 8.328, 6.728], [-2.774, 8.328, 6.728], [0.0, 0.002, 6.361], [0.0, 5.552, 6.361], [0.0, 11.103, 6.361], [1.798, 4.615, 7.799], [1.798, 10.165, 7.799], [-3.752, 10.165, 7.799], [-1.795, 12.039, 7.797], [3.756, 6.488, 7.797], [-1.795, 6.488, 7.797], [-0.937, 14.855, 7.798], [-0.937, 3.754, 7.798], [-0.937, 9.304, 7.798], [0.937, 1.797, 7.798], [0.937, 7.348, 7.798], [0.937, 12.899, 7.798], [0.0, 0.0, 9.002], [-0.0, 5.551, 9.002], [-0.0, 11.102, 9.002], [2.775, 2.775, 9.002], [2.775, 8.326, 9.002], [-2.775, 8.326, 9.002], [-0.947, 12.931, 10.198], [4.603, 7.39, 10.212], [-0.951, 7.39, 10.213], [0.944, 3.723, 10.2], [0.947, 9.263, 10.212], [-4.606, 9.266, 10.206], [-3.718, 12.042, 10.201], [1.836, 6.509, 10.212], [1.835, 12.045, 10.201], [3.718, 4.619, 10.197], [-1.833, 4.608, 10.209], [-1.836, 10.15, 10.216], [2.773, 2.778, 11.359], [2.778, 8.334, 11.421], [-2.779, 8.318, 11.414], [-5.546, 11.108, 11.401], [0.01, 5.564, 11.396], [-0.01, 11.084, 11.396], [1.856, 4.632, 12.542], [1.838, 10.175, 12.56], [-3.729, 10.139, 12.573], [-1.854, 12.035, 12.543], [3.725, 6.51, 12.568], [-1.847, 6.471, 12.551], [-0.948, 14.822, 12.537], [-0.906, 3.713, 12.541], [-0.957, 9.261, 12.59], [0.962, 1.83, 12.566], [0.935, 7.404, 12.578], [0.907, 12.935, 12.53], [-0.004, -0.005, 13.39], [0.005, 5.555, 13.341], [-0.005, 11.103, 13.347], [-2.768, 13.89, 13.23], [2.793, 8.356, 13.357], [-2.808, 8.282, 13.332], [6.388, 10.173, 15.278], [5.065, 7.657, 15.087], [9.438, 10.629, 15.127], [8.271, 8.193, 15.376], [4.858, 12.533, 15.174], [3.525, 9.924, 15.143], [7.742, 12.735, 15.252], [3.246, 14.767, 15.313], [1.94, 12.092, 15.114], [6.187, 15.012, 15.139], [1.518, 16.88, 15.209], [5.888, 19.86, 15.132], [4.575, 17.282, 15.322], [7.913, 11.129, 17.578], [6.58, 8.573, 17.598], [5.33, 6.053, 17.523], [9.704, 9.059, 17.593], [6.238, 13.326, 17.586], [4.91, 10.769, 17.592], [3.639, 8.19, 17.547], [4.611, 15.513, 17.625], [3.27, 12.948, 17.568], [7.539, 15.915, 17.542], [2.85, 17.61, 17.637], [1.565, 15.096, 17.596], [5.912, 18.093, 17.599], [9.338, 12.059, 19.974], [8.057, 9.497, 19.974], [6.776, 6.935, 19.974], [5.496, 4.373, 19.974], [7.63, 14.194, 19.974], [6.35, 11.632, 19.974], [5.069, 9.07, 19.974], [5.923, 16.329, 19.974], [4.642, 13.767, 19.974], [3.361, 11.205, 19.974], [4.215, 18.464, 19.974], [2.934, 15.902, 19.974], [1.653, 13.34, 19.974], [6.492, 10.066, 22.327], [5.211, 7.504, 22.327], [9.481, 10.493, 22.327], [8.2, 7.931, 22.327], [4.784, 12.201, 22.327], [3.503, 9.639, 22.327], [7.773, 12.628, 22.327], [3.076, 14.336, 22.327], [1.795, 11.774, 22.327], [6.065, 14.763, 22.327], [1.368, 16.471, 22.327], [5.638, 19.46, 22.327], [4.357, 16.898, 22.327]]}, "structure_relaxed_by_DFT": {"cell_angstrom": [[5.551, 5.551, 0.0], [-5.551, 11.102, 0.0], [0.0, 0.0, 27.827]], "elements": ["W", "W", "W", "W", "W", "W", "W", "W", "W", "W", "W", "W", "B", "B", "B", "B", "B", "B", "W", "W", "W", "W", "W", "W", "W", "W", "W", "W", "W", "W", "B", "B", "B", "B", "B", "B", "W", "W", "W", "W", "W", "W", "W", "W", "W", "W", "W", "W", "B", "B", "B", "B", "B", "B", "W", "W", "W", "W", "W", "W", "W", "W", "W", "W", "W", "W", "B", "B", "B", "B", "B", "B", "Ag", "Ag", "Ag", "Ag", "Ag", "Ag", "Ag", "Ag", "Ag", "Ag", "Ag", "Ag", "Ag", "Ag", "Ag", "Ag", "Ag", "Ag", "Ag", "Ag", "Ag", "Ag", "Ag", "Ag", "Ag", "Ag", "Ag", "Ag", "Ag", "Ag", "Ag", "Ag", "Ag", "Ag", "Ag", "Ag", "Ag", "Ag", "Ag", "Ag", "Ag", "Ag", "Ag", "Ag", "Ag", "Ag", "Ag", "Ag", "Ag", "Ag", "Ag", "Ag"], "positions_angstrom": [[-1.029, 13.006, 5.502], [4.522, 7.456, 5.502], [-1.029, 7.456, 5.502], [1.036, 3.651, 5.5], [1.036, 9.202, 5.5], [-4.515, 9.202, 5.5], [-3.649, 12.139, 5.5], [1.902, 6.588, 5.5], [1.902, 12.139, 5.5], [3.643, 4.522, 5.502], [-1.908, 4.522, 5.502], [-1.908, 10.073, 5.502], [2.777, 2.777, 6.728], [2.777, 8.328, 6.728], [-2.774, 8.328, 6.728], [0.0, 0.002, 6.361], [0.0, 5.552, 6.361], [0.0, 11.103, 6.361], [1.798, 4.615, 7.799], [1.798, 10.165, 7.799], [-3.752, 10.165, 7.799], [-1.795, 12.039, 7.797], [3.756, 6.488, 7.797], [-1.795, 6.488, 7.797], [-0.937, 14.855, 7.798], [-0.937, 3.754, 7.798], [-0.937, 9.304, 7.798], [0.937, 1.797, 7.798], [0.937, 7.348, 7.798], [0.937, 12.899, 7.798], [0.0, 0.0, 9.002], [0.0, 5.551, 9.002], [0.0, 11.102, 9.002], [2.775, 2.775, 9.002], [2.775, 8.326, 9.002], [-2.775, 8.326, 9.002], [-0.956, 12.918, 10.184], [4.596, 7.379, 10.192], [-0.958, 7.38, 10.191], [0.953, 3.732, 10.186], [0.956, 9.271, 10.194], [-4.599, 9.275, 10.191], [-3.731, 12.049, 10.187], [1.827, 6.509, 10.2], [1.822, 12.05, 10.184], [3.727, 4.604, 10.181], [-1.825, 4.6, 10.188], [-1.83, 10.142, 10.198], [2.772, 2.775, 11.345], [2.779, 8.334, 11.395], [-2.783, 8.318, 11.386], [-5.551, 11.106, 11.385], [0.006, 5.566, 11.374], [-0.011, 11.079, 11.375], [1.838, 4.611, 12.532], [1.833, 10.16, 12.544], [-3.734, 10.125, 12.559], [-1.841, 12.043, 12.533], [3.722, 6.52, 12.557], [-1.843, 6.484, 12.535], [-0.962, 14.83, 12.535], [-0.915, 3.721, 12.53], [-0.971, 9.271, 12.576], [0.97, 1.814, 12.556], [0.946, 7.389, 12.566], [0.909, 12.926, 12.518], [-0.011, -0.005, 13.384], [-0.006, 5.558, 13.323], [0.004, 11.097, 13.342], [-2.769, 13.883, 13.218], [2.798, 8.361, 13.352], [-2.814, 8.276, 13.33], [6.394, 10.224, 15.263], [5.083, 7.701, 15.096], [9.453, 10.661, 15.124], [8.249, 8.236, 15.366], [4.867, 12.565, 15.146], [3.505, 9.94, 15.13], [7.758, 12.778, 15.24], [3.25, 14.823, 15.276], [1.96, 12.133, 15.104], [6.16, 15.051, 15.127], [1.509, 16.912, 15.185], [5.887, 19.881, 15.143], [4.572, 17.352, 15.298], [7.918, 11.148, 17.54], [6.585, 8.604, 17.571], [5.341, 6.073, 17.505], [9.708, 9.073, 17.559], [6.232, 13.337, 17.541], [4.895, 10.782, 17.558], [3.64, 8.204, 17.535], [4.602, 15.524, 17.58], [3.27, 12.96, 17.524], [7.526, 15.924, 17.499], [2.845, 17.624, 17.59], [1.574, 15.111, 17.56], [5.91, 18.102, 17.567], [9.346, 12.037, 19.898], [8.065, 9.475, 19.898], [6.784, 6.913, 19.898], [5.503, 4.351, 19.898], [7.638, 14.172, 19.898], [6.357, 11.61, 19.898], [5.076, 9.048, 19.898], [5.93, 16.307, 19.898], [4.649, 13.745, 19.898], [3.368, 11.183, 19.898], [4.222, 18.442, 19.898], [2.941, 15.88, 19.898], [1.66, 13.318, 19.898], [6.5, 10.044, 22.251], [5.219, 7.482, 22.251], [9.488, 10.471, 22.251], [8.208, 7.909, 22.251], [4.792, 12.179, 22.251], [3.511, 9.617, 22.251], [7.781, 12.606, 22.251], [3.084, 14.314, 22.251], [1.803, 11.752, 22.251], [6.073, 14.741, 22.251], [1.376, 16.449, 22.251], [5.646, 19.438, 22.251], [4.365, 16.876, 22.251]]}, "run_times": ["search of a film's placings with PET-MAD (124 atoms): 59 s on 16 vCPUs (AMD EPYC).", "r²SCAN+rVV10 relaxation of a slab, 5 runs (52 to 124 atoms): 48 to 276 s each on 16 vCPUs (AMD EPYC, Intel Xeon)."]}